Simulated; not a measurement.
{"property": "adsorption energy", "adsorbate": "SnBr4", "adsorbate_name": "tin tetrabromide", "adsorbate_formula": "Br4Sn", "surface": "α-cristobalite SiO₂(101) with 4.9 single silanols per nm²", "series": ["Adsorption of compounds of Sn on α-cristobalite SiO₂(101) with 4.9 single silanols per nm², changing the ligands", "Adsorption of the compounds MBr4 on α-cristobalite SiO₂(101) with 4.9 single silanols per nm², changing the central atom M", "Adsorption of SnBr4 on the metals, nitrides and oxides that meet in selective deposition, changing the surface"], "definition": "The energy of the slab with one adsorbate, less those of the relaxed clean slab and the free adsorbate, so that a negative one means binding. It has no zero-point, thermal or spin–orbit term.", "method": "Plane-wave PAW DFT, with a dipole correction and Gaussian smearing of 0.01 eV, extrapolated to none. r²SCAN+rVV10 relaxed the slabs at a cutoff of 570 eV with the Γ point. rev-vdW-DF2, RPBE-D3, HSE06-D3 and ωB97M-V are self-consistent single points on those structures, at 510 eV (570 for ωB97M-V). D3 is the dftd3 library's, with zero damping for RPBE and Becke–Johnson damping for HSE06. The free adsorbate is in a box, at Γ. The DFT code's cutoffs are the middle of a smooth edge, and its single points have its search for lower electronic states. The slab's runs have no spin, and that with the adsorbate was tested for a magnetic state.", "slab": "The slab was cut from the bulk crystal, with two sheets of tetrahedra. Its lowest layers are held at the bulk's places, and their cut bonds are capped with H. Its top was annealed with the learned potential PET-MAD-S 1.6, and r²SCAN+rVV10 then chose among several forms. Its cell has 64 O, 32 Si and 16 H, and one adsorbate on one side, which is 0.61 per nm².", "search": "The learned potential PET-MAD with D3 and another learned potential proposed poses from 208 starts and 48 further moves. DFT took a few steps in 10 trials, and went on to relax 4. The search was for the whole molecule, and didn't look for its reactions, whose products may lie much lower. Starts were put in contact, so a barrier may lie between the gas and a structure here.", "known_errors": "Against 14 measured energies of small molecules on hydroxylated silica, r²SCAN+rVV10 failed our check. It missed them by 0.51 eV on average (95% of their mean), mostly binding too strongly, and changes between like cases by 0.30 eV (326%). The other methods' errors in the energies were 83% in rev-vdW-DF2, 78% in RPBE-D3, 101% in HSE06-D3 and 93% in ωB97M-V. All but one of those cases set a powder against the best site of a small patch of glass, which has deep hollows and strained Si. They leave out additions across a Si–O bond, by a rule made after the first results. On quartz, the one crystal, r²SCAN+rVV10's error was 5%. None of those adsorbates had Br or Sn. In 76 adsorptions of molecules on silicon and, less often, its oxide and nitride, mostly weak ones, the mean differences from our values corrected to CCSD(T) were 8% (0.05 eV) for r²SCAN+rVV10, 10% for rev-vdW-DF2, 12% for ωB97M-V, 15% for RPBE-D3 and 17% for HSE06-D3. In 70 random cases, two searches that were at least as thorough as this one differed by over 0.05 eV in five (by up to 1.2 eV, or about 50%), and in a sixth only one of them found a minimum with the molecule whole. So a lower structure is missed in a few per cent or more. In 25 cases, 1.3 to 2 times the area moved the energy by 0.02 eV on average (1%), and 0.19 at most. In 27 cases on nine crystalline faces, a slab half as thick again moved it by 0.01 eV on average (1%) and 0.08 at most, but on rutile TiO₂(110) the thickness moved it by up to 0.3 eV (12%).", "adsorption_energy_eV": {"r²SCAN+rVV10": -0.6, "rev-vdW-DF2": -0.46, "RPBE-D3": -0.42, "HSE06-D3": -0.7, "ωB97M-V": -0.61}, "agreement": "The 5 functionals agree on the sign. They span 0.28 eV, or 47% of r²SCAN+rVV10's value.", "log10_of_the_desorption_rate_per_s": {"about": "Only an estimate, which takes the binding energy for the barrier. Its prefactor of 1e16 per second is assumed, and could be off by two or three powers of ten. Each 0.1 eV of error in the energy is about another, and r²SCAN+rVV10 mostly binds too strongly, so the true rate is probably higher, and may lie outside the range. A reaction may come first.", "150 °C": {"r²SCAN+rVV10": 9, "range_over_the_functionals": [8, 11]}, "300 °C": {"r²SCAN+rVV10": 11, "range_over_the_functionals": [10, 12]}}, "in_r²SCAN+rVV10": {"geometry": {"about": "A bond here is a distance within 0.4 Å of the sum of two covalent radii, or 0.3 Å with H, and a partial one within about 0.7 Å.", "binding": "Its Sn is near enough to the surface's O for a long or partial bond. It accepts 1 hydrogen bond.", "bonds_to_the_surface": {"adsorbate Sn (which had bonds to 4 Br) to surface O (which had bonds to 1 H and 1 Si)": {"ang": [2.47], "bond_index_ICOBI": [0.17]}}, "hydrogen_bonds_ang": [{"surface O–H···Br": 2.52}], "height_of_its_lowest_Br_over_the_outermost_O_ang": 1.42, "its_most_changed_bonds_free_and_adsorbed_ang": {"Br–Sn": [[2.45, 2.496], [2.45, 2.484], [2.45, 2.482], [2.45, 2.464]]}, "largest_move_in_the_slab_but_for_H_ang": {"O": 0.24}, "shortest_distance_to_its_periodic_images_ang": 8.86}, "parts_of_the_energy_eV": {"straining_the_slab": 0.13, "straining_the_adsorbate": 0.25, "joining_the_two_in_those_shapes": -0.98}, "rVV10's_term_within_the_whole_eV": -0.34, "bader_charges_e": {"net_on_the_adsorbate's_atoms": 0.02, "at_its_closest_bonds_before_and_after": {"adsorbate Sn (which had bonds to 4 Br)": [1.76, 1.84], "surface O (which had bonds to 1 H and 1 Si)": [-1.45, -1.47]}}, "dipole_of_the_free_adsorbate_debye": 0.01, "shift_of_the_vacuum_level_on_adsorption_eV": 0.34, "vibrations": {"about": "Harmonic and unscaled. The slab is fixed. Modes against the surface are rough, and those under 100 cm⁻¹ aren't listed.", "free_per_cm": [279, 277, 277, 216], "adsorbed_per_cm": [273, 260, 251, 203], "change_of_zero_point_energy_on_adsorption_eV": 0.01}, "other_relaxed_structures": [{"binding": "No atom of it is within bonding distance of the surface. It accepts 1 hydrogen bond.", "energy_from_the_same_zero_eV": -0.56}], "structure": {"about": "In Å, from the slab's nearest atom, with z along the outward normal.", "cell_ang": [[12.857, 0.0, 0.0], [-2.052, 12.692, 0.0], [0.0, 0.0, 29.0]], "adsorbate": ["Sn 0.08 0.58 2.40", "Br -1.67 -1.21 2.39", "Br 2.38 -0.22 2.07", "Br -0.60 2.77 1.46", "Br 0.09 1.13 4.83"], "nearest_atoms_of_the_slab": ["O 0.00 0.00 0.00", "H -3.10 -0.53 0.43", "H -3.27 2.77 0.48", "H 0.03 -0.97 -0.08", "O -1.12 1.66 -1.74", "O -3.53 -0.07 -0.30", "Si 0.21 0.82 -1.42", "O 1.47 1.81 -1.31", "O -3.89 3.39 0.09", "O 3.55 -3.07 0.04", "H 1.18 -3.19 0.05", "O 0.31 -3.13 -0.35"]}}, "orbital_levels_from_the_vacuum_eV": {"about": "A thin slab's edges differ from a thick crystal's, and may be those of either face. An empty level within 1.2 eV of the vacuum is left out.", "r²SCAN+rVV10": {"clean_slab_over_the_whole_zone": {"highest_filled": -8.31, "lowest_empty": -1.59}, "free_adsorbate": {"highest_filled": -7.92, "lowest_empty": -4.1}, "with_the_adsorbate_on_the_mesh": {"highest_filled": -7.64, "lowest_empty": -4.37, "shares_of_those_on_the_adsorbate": [0.98, 0.94]}}, "HSE06": {"clean_slab_over_the_whole_zone": {"highest_filled": -9.17, "lowest_empty": -1.4}, "free_adsorbate": {"highest_filled": -8.5, "lowest_empty": -3.85}, "with_the_adsorbate_on_the_mesh": {"highest_filled": -8.2, "lowest_empty": -4.1, "shares_of_those_on_the_adsorbate": [0.98, 0.94]}}}, "runs_below": "They are those on the slab with its adsorbate, and any that ran out of memory. The references' had like inputs, and are left out with their warnings. The first steps were stopped after six on purpose, which the DFT code can call a failure.", "run_times": ["relaxations with a learned potential, and not DFT (117 atoms): 27 s on one shared H100.", "search for poses with the learned potential PET-MAD-S 1.6.0 and D3 (117 atoms): 1,303 s on 16 vCPUs (AMD EPYC).", "r²SCAN+rVV10 first steps from several poses in the DFT code, 3 runs (117 atoms): 187 to 423 s each on 8 vCPUs (AMD EPYC).", "r²SCAN+rVV10 relaxation, 3 runs (117 atoms): 166 to 281 s each on 8 vCPUs (AMD EPYC, Intel Xeon).", "r²SCAN+rVV10 forces at displaced structures, for vibrations, in the DFT code (117 atoms): 933 s on 8 vCPUs (AMD EPYC).", "r²SCAN+rVV10 single point, 2 runs (117 atoms): 124 to 628 s each on 8 vCPUs (AMD EPYC, Intel Xeon).", "rev-vdW-DF2 and RPBE single points (117 atoms): 38 s on 8 vCPUs (AMD EPYC).", "HSE06 single point (117 atoms): 19 s on one H200.", "ωB97M-V single point (117 atoms): 23 s on one H200."]}